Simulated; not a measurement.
{"formula": "Li4Pt2PbSn", "space_group": "P-4m2", "property": "relaxed structure and formation energy", "method": {"name": "r²SCAN", "program": "dft", "known_error": "On alloys and other crystals with few anions or none in our tests, it missed measured formation enthalpies by 0.05 eV per atom and volumes by 1.5% on average. Its competing phases and elements may have used any of our builds. Put on one zero, their energies agreed within 0.13 meV per atom in nine of ten, but about one magnetic run in fifty ended in another state."}, "notes": ["A learned potential took the relaxation's first steps, and DFT finished it. No distortion of lower symmetry was looked for, except any that an order of spins or orbitals brings, so the crystal may be unstable against one.", "The values with spin–orbit coupling rest on a further run, with no atom moved. All the others leave it out. In our tests on four compounds of Pb, formation energies lay 0.12 eV per atom below measured enthalpies on average without the coupling, and 0.03 below with it.", "The hull is built from a list of measured and predicted phases of these elements, in the same method. Most of those were relaxed by a learned potential and then loosely by DFT, which in a few left the potential's cell as it was.", "In our tests the cohesive energies of 22 transition metals missed by 0.4 eV per atom on average, and a compound carries its elements' errors in proportion.", "Without spin–orbit coupling, which lowers free atoms of Tl, Pb, Bi and Po, the cohesive energy is too high.", "The states at the Fermi level are averaged over about 0.1 eV.", "A label such as Li1 counts that element's sites, in the structure's order.", "The formation energy is relative to bcc Li, fcc Pt, fcc Pb and grey Sn.", "Our list of phases has no other structure of this formula, so none was compared.", "r²SCAN puts grey tin, the reference for Sn, about 0.1 eV per atom too far below white tin, the metal (against the real difference in Mehl et al., arXiv:2010.07168). So a metal's formation energy can be about 0.1 eV too high for each Sn atom, as our fit to measured intermetallics also finds, with a wide scatter. That changes its energy above the hull only where elemental Sn is a competing phase."], "structure": {"cell": {"a": 4.491, "c": 6.443}, "sites": [["Li", "1a", 0, 0, 0], ["Li", "1c", 0.5, 0.5, 0.5], ["Li", "2g", 0, 0.5, 0.2582], ["Pt", "2g", 0, 0.5, 0.7354], ["Pb", "1b", 0.5, 0.5, 0], ["Sn", "1d", 0, 0, 0.5]], "relaxed_in": "r²SCAN", "before_relaxation": {"source": "a calculated one from the Open Quantum Materials Database", "space_group": "P-4m2", "cell": {"a": 4.521, "c": 6.404}, "sites": [["Li", "1a", 0, 0, 0], ["Li", "1c", 0.5, 0.5, 0.5], ["Li", "2g", 0, 0.5, 0.2578], ["Pt", "2g", 0, 0.5, 0.735], ["Pb", "1b", 0.5, 0.5, 0], ["Sn", "1d", 0, 0, 0.5]]}}, "values": {"formation_energy_eV_per_atom": -0.607, "energy_above_hull_meV_per_atom": 0, "cohesive_energy_eV_per_atom": 3.58, "band_gap_eV": 0.0, "states_at_fermi_level_per_eV_per_atom": 0.33, "unenhanced_sommerfeld_coefficient_mJ_per_K2_per_mol_of_atoms": 0.77, "density_g_per_cm3": 9.5, "volume_Å3_per_atom": 16.25, "magnetic_order": "none", "formation_energy_with_spin_orbit_eV_per_atom": -0.586, "band_gap_with_spin_orbit_eV": 0.0, "states_at_fermi_level_with_spin_orbit_per_eV_per_atom": 0.33, "dimensions_of_bonding": 3, "is_polar": false, "nearest_neighbours_Å": {"Li–Pt": 2.71, "Pt–Sn": 2.71, "Li–Li": 2.73, "Li–Pb": 2.79}, "neighbours": {"Li1": "4 Li at 2.79 Å, 4 Pt at 2.82 Å, 4 Pb at 3.18 Å and 2 Sn at 3.22 Å", "Li2": "4 Pt at 2.71 Å, 4 Li at 2.73 Å, 4 Sn at 3.18 Å and 2 Pb at 3.22 Å", "Li3": "4 Li (2 at 2.73 and 2 at 2.79 Å), 2 Sn at 2.73 Å, 2 Pb at 2.79 Å and 5 Pt (1 at 3.07 and 4 at 3.18 Å)", "Pt": "9 Li at 2.71 to 3.18 Å, 2 Sn at 2.71 Å and 2 Pb at 2.82 Å", "Pb": "10 Li (4 at 2.79, 4 at 3.18 and 2 at 3.22 Å) and 4 Pt at 2.82 Å", "Sn": "4 Pt at 2.71 Å and 10 Li (4 at 2.73, 4 at 3.18 and 2 at 3.22 Å)"}, "lowest_mixture_of_other_formulas": [{"formula": "Li2PtPb", "space_group": "F-43m", "share_of_atoms": 0.5, "formation_energy_eV_per_atom": -0.519, "structure_is_by_analogy": true}, {"formula": "Li2PtSn", "space_group": "F-43m", "share_of_atoms": 0.5, "formation_energy_eV_per_atom": -0.686, "structure_is_from": "the Materials Project"}], "energy_above_that_mixture_meV_per_atom": -4}, "notes_on_the_results": {"notes": ["The relaxed crystal is itself among the listed phases, one from OQMD.", "No moments survive from a start with parallel spins."]}, "run_times": {"relaxation_and_ground_state": ["The learned potential PET-MAD, first guess at the structure, which DFT may not use (8 atoms): 13 s on 4 vCPUs (AMD EPYC).", "r²SCAN single point, 4 runs (8 atoms): from 8 s (256 k-points, light settings) to 18 s (640 k-points) on 4 vCPUs (Intel Xeon), summing to 54 s.", "r²SCAN relaxation (8 atoms, 256 k-points, 4 steps): 16 s on 4 vCPUs (Intel Xeon).", "r²SCAN relaxation (8 atoms, 640 k-points, 4 steps): 8 s on 16 vCPUs (Intel Xeon).", "r²SCAN single point with band energies (8 atoms, 360 k-points, bands at 179 k-points): 19 s on 4 vCPUs (Intel Xeon).", "r²SCAN single point with density of states (8 atoms, 245 k-points, 1,960-point k-mesh for the density of states): 16 s on 4 vCPUs (AMD EPYC).", "r²SCAN+SOC single point with density of states (8 atoms, 245 k-points, 1,960-point k-mesh for the density of states): 39 s on 16 vCPUs (Intel Xeon).", "Together these used 20 vCPU-minutes."]}}